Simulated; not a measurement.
{"formula": "SrCo4In2Ge4", "space_group": "I-42m", "property": "orbital make-up of the electronic states", "method": {"name": "r²SCAN, with Löwdin's projections of the states", "program": "our DFT code", "known_error": "In our tests on 61 crystals, our DFT code and VASP agreed within 0.05 eV on a centre and 1 point on a share nine times in ten, but another choice of orbitals often changes a share by 10 to 60% of itself, and typically moves a centre by 0.1 eV, or by 0.3 for an early metal's d and 0.7 for a metal's p."}, "notes": ["Our DFT code projects the states on free atoms' orbitals, made orthogonal by Löwdin's method, and our own script averages over energy, so counts and shares are approximate.", "A shell's centre is the mean energy of the middle 80% of its filled states, over all its element's atoms, and its marks are the means around their 10% and 90% points. Its count includes its share of the bonds, so a formally empty shell has one too.", "Energies are from the valence-band top, and states are counted down to −12 eV, or −17 for In 5s, In 5p, Ge 4s and Ge 4p. A shell may have gaps between its marks, so its centre is a mean and needn't be a level. Weight in a distant band can pull a mark far out, and the centre too.", "The shares of the highest filled and the lowest empty state are means over any states that are degenerate with them. Those within 0.3 eV can differ, since a flatter band nearby can outweigh that state.", "The rest of the states lies in shells that aren't named, such as most elements' outer s, or in no orbital, as between the atoms. Most metals' empty p shells aren't projected on, so their neighbours' counts and shares take in part of that weight.", "The empty d shell of Sr is projected on for the shares, and not for the counts.", "The d shell of Sr is wide enough to take in part of the neighbours' states, so its weight in the filled states can be too high.", "These states are calculated without spin–orbit coupling, which would split In 5p.", "The remaining notes are on the crystal's structure and ground state.", "r²SCAN puts the magnetic metals Cr, Fe and Co too low in energy beside many of their compounds, so one that has been made can seem unstable, most of all where that element is among its competing phases.", "In an intermetallic compound, boride, carbide or silicide of a transition metal, the gap in r²SCAN can be too wide as well as too narrow."], "values": {"filled_shells": {"Co 3d": {"electrons_per_atom": 8.0, "centre_eV": -1.59, "lower_mark_eV": -3.4, "upper_mark_eV": -0.6}, "In 5s": {"electrons_per_atom": 1.2, "centre_eV": -5.55, "lower_mark_eV": -9.6, "upper_mark_eV": -1.4}, "In 5p": {"electrons_per_atom": 2.0, "centre_eV": -3.87, "lower_mark_eV": -9.6, "upper_mark_eV": -0.6}, "Ge 4s": {"electrons_per_atom": 1.5, "centre_eV": -8.6, "lower_mark_eV": -10.5, "upper_mark_eV": -4.0}, "Ge 4p": {"electrons_per_atom": 2.9, "centre_eV": -3.19, "lower_mark_eV": -6.2, "upper_mark_eV": -1.0}}, "shares_within_0.3_eV_of_the_valence_band_top_percent": {"Co 3d": 56, "Ge 4p": 19, "In 5p": 10, "Sr 4d": 6, "In 5s": 3, "Ge 4s": 2, "the rest": 6}, "shares_within_0.3_eV_of_the_conduction_band_bottom_percent": {"Co 3d": 71, "Ge 4p": 12, "In 5p": 9, "Sr 4d": 5, "Ge 4s": 1, "In 5s": 1, "the rest": 1}, "shares_of_the_highest_filled_state_percent": {"Ge 4p": 37, "Co 3d": 32, "Sr 4d": 13, "In 5p": 10, "the rest": 7}, "shares_of_the_lowest_empty_state_percent": {"Co 3d": 78, "In 5p": 8, "Ge 4p": 7, "Sr 4d": 6, "the rest": 1}}, "structure": {"cell": {"a": 6.658, "c": 8.243}, "sites": [["Sr", "2a", 0, 0, 0], ["Co", "8i", 0.1466, 0.1466, 0.399], ["In", "4c", 0, 0.5, 0], ["Ge", "8i", 0.1888, 0.1888, 0.6938]], "relaxed_in": "r²SCAN", "starting_structure": "a calculated one, made by putting other elements into a structure from the Materials Project or the Crystallography Open Database and relaxing it with the learned potential PET-OMat"}, "ground_state": {"method": "r²SCAN", "program": "our DFT code", "energy_above_hull_meV_per_atom": 27, "magnetic_order": "none"}, "run_times": {"this_property": ["Our DFT code, r²SCAN single point with density of states, 2 runs (11 atoms, 6×6×6 k-mesh, 12×12×12 k-mesh for the density of states): 36 to 42 s each on 16 vCPUs (AMD EPYC).", "Of these, the runs added for the analysis of the shells (methods run: r²SCAN) used 9.6 vCPU-minutes.", "Of these, the runs added for the analysis of the band edges (methods run: r²SCAN) used 11 vCPU-minutes.", "A calculation may also rest on runs that weren't added for it."]}}